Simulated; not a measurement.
{"formula": "Mg2Al2S5", "space_group": "P-3m1", "property": "point defect", "of": {"defect": "interstitial Al"}, "method": {"name": "r²SCAN+rVV10 supercell at one k-point, searched from several starting structures in PBEsol, corrected for its size, and set against HSE06's band edges", "program": "VASP 6.6.1, with our DFT code for the band edges and the permittivity, and pydefect 0.10.1 for the correction"}, "notes": ["Charges from +3 to +1 were calculated, in a supercell of 63 atoms whose images lie 9.7 Å apart. There, at one mean-value k-point, away from Γ, VASP relaxed eight defect structures with PBEsol, and then, with r²SCAN+rVV10, the best at each charge that the defect held. A relaxation stops, often at its first step in the second functional, once it is predicted to gain under 4 meV more in the first or 8 meV in the second, and that gain is counted. One that runs out of steps may have up to 50 meV left. The size correction (after Kumagai and Oba) uses a static permittivity of 6.6 to 9.6 by axis.", "The remaining notes are on the crystal's structure and ground state.", "The gap in r²SCAN+rVV10 is typically 20 to 30% too narrow, by our tests."], "caution": "Some of these results are doubtful; see the notes after them.", "values": {"host_band_gap_eV": 2.94, "stable_charges": [3, 1], "further_charges_may_be_stable": true, "transition_levels": [{"charges": "+3/+1", "above_valence_band_eV": 1.45, "below_conduction_band_eV": 1.48}], "formation_energy_with_fermi_level_at_valence_band_top_eV": {"+3": -3.22, "+2": -1.65, "+1": -0.32}, "formation_energy_with_fermi_level_in_mid_gap_eV": 1.15, "growth_for_these_energies": {"favours_the_defect": "most", "chemical_potentials_from_elements_at_0_K_eV": {"Al": 0.0}, "in_equilibrium_with": ["the phases into which the crystal would decompose, in its place", "elemental Al"]}, "opposite_growth": {"chemical_potentials_from_elements_at_0_K_eV": {"Al": -3.22}, "in_equilibrium_with": ["the phases into which the crystal would decompose, in its place", "solid MgS from the Materials Project", "solid MgAl₂S₄ from the Materials Project", "solid MgS₂ (structure by analogy)"], "adds_to_formation_energy_eV": 3.22}, "capture_of_a_carrier": {"charge_before": 2, "captures": "hole", "zero_phonon_line_eV": 1.57, "relaxation_energy_eV": 1.25, "mean_phonon_energy_meV": 39, "huang_rhys_factor": 31.9, "classical_barrier_to_nonradiative_capture_eV": 0.02, "emission_peak_if_radiative_eV": null, "emission_width_at_300_K_eV": null}}, "structure": {"cell": {"a": 3.683, "c": 15.205}, "sites": [["Mg", "2d", "1/3", "2/3", 0.0992], ["Al", "2d", "1/3", "2/3", 0.6692], ["S", "1a", 0, 0, 0], ["S", "2d", "1/3", "2/3", 0.3934], ["S", "2d", "1/3", "2/3", 0.811]], "relaxed_in": "r²SCAN+rVV10", "starting_structure": "a calculated one, made by putting other elements into a structure from the Materials Project or the Crystallography Open Database and relaxing it with the learned potential PET-OMat"}, "ground_state": {"method": "r²SCAN+rVV10", "program": "our DFT code", "energy_above_hull_meV_per_atom": 29, "magnetic_order": "none"}, "notes_on_the_results": {"notes": ["Aligned by the mean electrostatic potential, HSE06's valence-band top lies 0.41 eV below r²SCAN+rVV10's, and its conduction-band bottom 0.09 eV above r²SCAN+rVV10's, whose gap is 2.44 eV with the supercell's settings. Unless it is said below, a deep level stays put while those edges move, so its depth changes by that edge's shift.", "The level (+3/+1) takes more than one electron at once (negative U), and there the charge +2 lies 0.11 eV higher. It isn't known whether the defect can turn negative.", "At a charge of +3, it has 4 S at 2.18 to 2.24 Å. At a charge of +1, it has 3 S at 2.21 Å and 3 Al at 2.65 Å.", "These energies put the crystal 29 meV per atom above its competing phases of other formulas, which is within the functional's error, so it is taken as level with them, which narrows the chemical potentials' range or fixes them.", "At a charge of +2 the defect can capture a hole from the valence-band top, which frees 1.57 eV. The atoms then move, by 3.0 amu^½ Å in mass-weighted distance, and give 1.25 eV to phonons, so the emission peaks at 0.31 eV. Of that relaxation, 0.22 eV is the correction for the cell's size, mostly for the ions' polarisation beyond it. The motion and its forces are only those within the cell. By the forces that set off that motion, the phonons' mean energy is 39 meV, and so the Huang–Rhys factor is 32. That makes the band 0.52 eV wide at half its height in the cold, and 0.65 eV at 300 K. The two states' parabolas cross 0.02 eV up, which is the classical barrier to capture without light. Any error in HSE06's gap passes into these energies. This capture is at the level (+3/+2), 1.57 eV above the valence-band top and 1.37 eV below the conduction-band bottom. That isn't among the levels above, since the state at a charge of +2 misses being stable by 0.11 eV where it comes nearest. In that state, with one unpaired electron and 75% of the atoms' spin on one Al and six S, it has 4 S at 2.20 to 2.51 Å. Stiff modes rule the phonons' mean energy, so the Huang–Rhys factor is a lower bound. By these energies so much of what the capture frees goes to phonons that it would hardly give light, so its peak and width are only for information. In our tests in GaN, this method's emission peaks were 0.15 to 0.9 eV too low.", "These further numbers aren't settled. With a calculated band mass of 0.45 free-electron masses, a hydrogen-like model would bind the electron at a charge of 0 by roughly 0.085 eV.", "No charge more negative than +1 was calculated. The defect may rearrange again to take more carriers, so which of those are stable isn't known.", "These numbers aren't settled, and are only for information. With the Fermi level at the valence-band top, the formation energy came out at 2.54 eV or less at a charge of 0. A bound isn't a run's energy, but that of the next charge with a weakly bound carrier added.", "With the Fermi level less than 1.07 eV above the valence-band top its energy is below zero, so it would form until it had pushed the Fermi level back.", "The size correction reaches 1.6 eV, so the energy at a charge of +3 is less sure. Each charge's spin was chosen at a k-point that splits degenerate levels, and in PBEsol unless another came close there, so a higher one may be the true one. Only its likeliest places were calculated, so a lower one may have been missed. Only the nearest neighbours are listed, so longer bonds may be left out. HSE06 often makes so wide a gap too narrow, by a few tenths of an eV or, in the widest, by over 2 eV, so levels may lie further from one edge or both than is given, and one just inside the true gap may be missed. The edges' error also passes into the formation energies of charged states, and of those with a shallow or localised carrier."], "on_the_method": {"known_error": "This sort of defect wasn't checked systematically, but donors' levels deeper than 0.1 eV were 0.4 eV from measured ones on average, and anion vacancies' 0.6 eV; formation energies were 0.5 eV off for Schottky and Frenkel pairs, nearly all in halides, and a like calculation of neutral oxygen vacancies was 0.8 eV off."}}, "run_times": {"this_property": ["Our DFT code, r²SCAN single point, 2 runs (9 atoms): 6 s (300 k-points) and 8 s (72 k-points) on 4 vCPUs (AMD EPYC).", "Our DFT code, r²SCAN single point with band energies, 2 runs (9 atoms, 72 k-points): 7 s (bands at 26 k-points) and 11 s (bands at 74 k-points) on 4 vCPUs (AMD EPYC).", "Our DFT code, HSE06 single point with band energies (9 atoms, 72 k-points, bands at 1 k-point): 22 s on 16 vCPUs (AMD EPYC).", "Our DFT code, r²SCAN single point with band energies (9 atoms, 144 k-points, bands at 4 k-points): 6 s on 4 vCPUs (Intel Xeon 6975P-C).", "Our DFT code, r²SCAN DFPT Γ-point phonons, permittivity and Born charges with their ground state (9 atoms, 144 k-points, further k-points of its own for the field's response): 74 s on 4 vCPUs (Intel Xeon 6975P-C).", "pydefect, finite-size charge corrections, 13 runs: 2 to 3 s each on 4 vCPUs, summing to 29 s.", "Its runs, timed or not, include those on the perfect crystal, and any on an element, but not those behind its hull of competing phases."]}}